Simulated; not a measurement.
{"formula": "ZnHfTeO6", "space_group": "P-31c", "property": "effective masses", "method": {"name": "r²SCAN without spin–orbit coupling or phonons, as the bare bands' conductivity masses, averaged over each edge's carriers at 300 K", "program": "The DFT code and BoltzTraP2 26.3.1", "known_error": "We have no test on bands as narrow as its holes', whose masses depend strongly on the functional, and whose real carriers often hop as small polarons, while in our tests the electrons' masses of 12 semiconductors were 8% off HSE06's."}, "notes": ["A carrier's mass is the harmonic mean over directions.", "The distance to the next band is the least at one k-point, among the states within 0.1 eV of the edge.", "Coordinates of k are in the reciprocal axes of the conventional cell.", "The remaining notes are on the crystal's structure and ground state.", "The gap in r²SCAN is typically 20 to 30% too narrow, by our tests."], "values": {"electron_mass_mₑ": 0.42, "electron_masses_by_direction_mₑ": {"in the ab plane": 0.38, "along c": 0.52}, "electron_density_of_states_mass_mₑ": 0.41, "effective_density_of_conduction_states_at_300_K_per_cm3": 6.6e+18, "conduction_bottom_at": "Γ", "distance_to_the_next_conduction_band_eV": 0.72, "hole_mass_mₑ": 4.6, "hole_masses_by_direction_mₑ": {"in the ab plane": 8.3, "along c": 2.5}, "hole_density_of_states_mass_mₑ": 15, "effective_density_of_valence_states_at_300_K_per_cm3": 1.5e+21, "valence_top_at": "near k = (0.46, −0.21, 0.33)", "distance_to_the_next_valence_band_eV": 0.0}, "structure": {"cell": {"a": 5.261, "c": 8.89}, "sites": [["Zn", "2b", 0, 0, 0], ["Hf", "2c", "1/3", "2/3", 0.25], ["Te", "2d", "2/3", "1/3", 0.25], ["O", "12i", 0.0223, 0.362, 0.6315]], "relaxed_in": "r²SCAN", "starting_structure": "a calculated one from the Alexandria database"}, "ground_state": {"method": "r²SCAN", "program": "dft", "energy_above_hull_meV_per_atom": 149, "magnetic_order": "none"}, "notes_on_the_results": {"notes": ["The remaining notes are on the crystal's structure and ground state.", "The crystal lies 149 meV per atom above another structure of this formula, one from our own calculations in space group P321."]}, "run_times": {"this_property": ["r²SCAN single point with band energies, 3 runs (18 atoms, 48 k-points): from 8 s (bands at 1 k-point) to 15 s (bands at 40 k-points) on 4 vCPUs (AMD EPYC), summing to 32 s.", "r²SCAN single point with band energies, 4 runs (18 atoms, 48 k-points): from 15 s (bands at 262 k-points) to 27 s (bands at 320 k-points) on 16 vCPUs (AMD EPYC), summing to 77 s.", "BoltzTraP2, band interpolation and Boltzmann transport (18 atoms, 6 bands, 531 irreducible k-points): 38 s on 4 vCPUs (AMD EPYC).", "Together these used 25 vCPU-minutes."]}}